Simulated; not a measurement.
{"formula": "Zr2Ru3Bi2", "space_group": "R3m", "property": "orbital make-up of the electronic states", "method": {"name": "r²SCAN, with Löwdin's projections of the states", "program": "our DFT code", "known_error": "In our tests on 61 crystals, our DFT code and VASP agreed within 0.05 eV on a centre and 1 point on a share nine times in ten, but another choice of orbitals often changes a share by 10 to 60% of itself, and typically moves a centre by 0.1 eV, or by 0.3 for an early metal's d and 0.7 for a metal's p."}, "notes": ["Our DFT code projects the states on free atoms' orbitals, made orthogonal by Löwdin's method, and our own script averages over energy, so counts and shares are approximate.", "A shell's centre is the mean energy of the middle 80% of its filled states, over all its element's atoms, and its marks are the means around their 10% and 90% points. Its count includes its share of the bonds, so a formally empty shell has one too.", "Energies are from the valence-band top, and states are counted down to −12 eV, or −17 for Zr 4d, Bi 6s and Bi 6p. A shell may have gaps between its marks, so its centre is a mean and needn't be a level. Weight in a distant band can pull a mark far out, and the centre too.", "The shares of the highest filled and the lowest empty state are means over any states that are degenerate with them. Those within 0.3 eV can differ, since a flatter band nearby can outweigh that state.", "The rest of the states lies in shells that aren't named, such as most elements' outer s, or in no orbital, as between the atoms. At the lowest empty state it is so large that the named shells are a poor description. Most metals' empty p shells aren't projected on, so their neighbours' counts and shares take in part of that weight.", "These states are calculated without spin–orbit coupling, which would split Bi 6p.", "The remaining notes are on the crystal's structure and ground state.", "Without spin–orbit coupling, the gap in r²SCAN of a compound of Pb, Bi or Po can be far wider than the real one, as it is in PbTe and Bi₂Te₃."], "values": {"filled_shells": {"Zr 4d": {"electrons_per_atom": 3.0, "centre_eV": -2.71, "lower_mark_eV": -5.8, "upper_mark_eV": -1.0}, "Ru 4d": {"electrons_per_atom": 7.5, "centre_eV": -2.47, "lower_mark_eV": -4.5, "upper_mark_eV": -1.1}, "Bi 6s": {"electrons_per_atom": 1.6, "centre_eV": -12.2, "lower_mark_eV": -12.7, "upper_mark_eV": -8.7}, "Bi 6p": {"electrons_per_atom": 3.3, "centre_eV": -4.28, "lower_mark_eV": -5.9, "upper_mark_eV": -1.5}}, "shares_within_0.3_eV_of_the_valence_band_top_percent": {"Zr 4d": 49, "Ru 4d": 33, "Bi 6p": 9, "Bi 6s": 1, "the rest": 9}, "shares_within_0.3_eV_of_the_conduction_band_bottom_percent": {"Ru 4d": 60, "Zr 4d": 13, "Bi 6p": 12, "Bi 6s": 5, "the rest": 10}, "shares_of_the_highest_filled_state_percent": {"Zr 4d": 60, "Ru 4d": 15, "Bi 6p": 5, "Bi 6s": 4, "the rest": 15}, "shares_of_the_lowest_empty_state_percent": {"Bi 6s": 41, "Ru 4d": 9, "Zr 4d": 5, "Bi 6p": 2, "the rest": 43}}, "structure": {"cell": {"a": 4.583, "c": 22.302}, "sites": [["Zr", "3a", 0, 0, 0], ["Zr", "3a", 0, 0, 0.4941], ["Ru", "3a", 0, 0, 0.1258], ["Ru", "3a", 0, 0, 0.619], ["Ru", "3a", 0, 0, 0.8737], ["Bi", "3a", 0, 0, 0.253], ["Bi", "3a", 0, 0, 0.7439]], "relaxed_in": "r²SCAN", "starting_structure": "a calculated one from the Open Quantum Materials Database"}, "ground_state": {"method": "r²SCAN", "program": "our DFT code", "energy_above_hull_meV_per_atom": 31, "magnetic_order": "none"}, "run_times": {"this_property": ["Our DFT code, r²SCAN single point with density of states (7 atoms, 8×8×8 k-mesh, 14×14×14 k-mesh for the density of states): 29 s on 16 vCPUs (AMD EPYC)."]}}